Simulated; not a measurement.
{"formula": "Rb2Np3HfO12", "space_group": "R-3m", "property": "altermagnetism and spin splitting", "method": {"name": "r²SCAN+U (U = 1 eV on Np)", "program": "dft", "known_error": "Its classing of a given order agreed with a second analysis for all 137 antiferromagnets in our tests, so it is as sure as the calculated order and structure."}, "notes": ["These values belong to the calculated collinear order, which may well not be the real one, and another order would have others.", "The values leave out spin–orbit coupling.", "The remaining notes are on the crystal's structure and ground state.", "The moments on neptunium are the spins alone, without the orbital moment, which opposes the spin and is usually as large or larger. The real moments on neptunium, and their order, may be quite different, or they may vanish.", "With spin–orbit coupling a gap in r²SCAN+U is usually too narrow, so it needn't be nearer the real one than the gap without.", "r²SCAN+U can choose the wrong magnetic order, or give one to a crystal that really has none."], "caution": "The crystal's structure or ground state is in some doubt; see the notes after the results.", "values": {"is_altermagnet": false, "largest_spin_moment_within_a_sphere_μB": 1.03}, "structure": {"cell": {"a": 7.834, "c": 18.335}, "sites": [["Rb", "6c", 0, 0, 0.3728], ["Np", "9d", 0.5, 0, 0.5], ["Hf", "3a", 0, 0, 0], ["O", "18h", 0.1269, 0.8731, 0.9373], ["O", "18h", 0.1283, 0.8717, 0.1906]], "relaxed_in": "r²SCAN+U (U = 1 eV on Np)", "starting_structure": "a calculated one from the Alexandria database"}, "ground_state": {"method": "r²SCAN+U", "program": "dft", "energy_above_hull_meV_per_atom": 41, "magnetic_order": "antiferromagnetic", "kind_of_order_is_decided_in_this_method": false}, "notes_on_the_results": {"notes": ["In the calculated order, spins are opposed in 2/3 of the Np–Np pairs at 3.92 Å. The real crystal's pattern can be another.", "It isn't an altermagnet, since a translation takes one spin's atoms to the other's, which makes the two spins' bands the same at every k-point. None of the orders that were searched is one.", "The remaining notes are on the crystal's structure and ground state.", "The magnetic order is undecided, since the lowest states are too close to rank with confidence.", "The ground state's band edges weren't searched for again with spin–orbit coupling, so its gap with that may be too wide."]}}